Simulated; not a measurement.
{"formula": "BiTeO4", "space_group": "C2/c", "property": "electric field gradients and quadrupole couplings", "method": {"name": "r²SCAN", "program": "dft", "known_error": "In our tests on 74 crystals, 83 quadrupole couplings of various elements lay typically 10% from the measured ones, and within 25% four times in five, though small ones can be far off."}, "notes": ["The gradients are for atoms at rest. Vzz is the tensor's principal value of largest size. A coupling is the size of eQVzz/h, for the isotope's tabulated quadrupole moment Q (Stone, IAEA, INDC(NDS)-0833, 2021, and for Bi arXiv:2503.19488). A site's number counts its element's sites in the structure's order. The gradients are calculated with harder PAW data than usual, which can change the gradients at elements other than Bi by about a tenth.", "Spin–orbit coupling is left out, which can move the gradients at and beside Bi and Te. In our tests it moved some heavy elements' by next to nothing, and Bi's in Bi₂Se₃ by over half."], "caution": "Some of these results are doubtful; see the notes after them.", "structure": {"cell": {"a": 12.359, "b": 5.041, "c": 5.734, "beta": 102.97}, "sites": [["Bi", "4e", 0, 0.2216, 0.25], ["Te", "4c", 0.25, 0.25, 0], ["O", "8f", 0.0953, 0.0844, 0.9631], ["O", "8f", 0.1918, 0.51, 0.214]], "relaxed_in": "r²SCAN", "starting_structure": "a calculated one from the Alexandria database"}, "values": {"sites": {"Bi": {"Vzz_1e21_V_per_m2": -48.4, "asymmetry": 0.4, "Vzz_axis": "along b", "isotope": "209Bi", "quadrupole_coupling_size_MHz": 493, "highest_NQR_line_MHz": 81.1}, "Te": {"Vzz_1e21_V_per_m2": 3.19, "asymmetry": 0.48}, "O1": {"Vzz_1e21_V_per_m2": -9.45, "asymmetry": 0.84, "isotope": "17O", "quadrupole_coupling_size_MHz": 5.85, "highest_NQR_line_MHz": 1.59}, "O2": {"Vzz_1e21_V_per_m2": 14.6, "asymmetry": 0.38, "isotope": "17O", "quadrupole_coupling_size_MHz": 9.06, "highest_NQR_line_MHz": 2.65}}}, "ground_state": {"method": "r²SCAN", "program": "dft", "energy_above_hull_meV_per_atom": 135, "magnetic_order": "none"}, "notes_on_the_results": {"notes": ["By Löwdin's projections, Bi's p orbital along the axis of Vzz holds 0.66 electrons, and the two across it 0.50 each on average. These counts move charge from anions to cations, so they compare only between sites with like neighbours, and to about 0.03 electron. In our tests an imbalance of under 0.2 electron followed the gradient poorly.", "At Te, O1 and O2, a coarser mesh of k-points may change the gradient by up to a quarter, or by 0.04 × 10²¹ V/m² where it is small.", "Where the asymmetry is near 1, Vzz's sign and axis say little.", "The remaining notes are on the crystal's structure and ground state.", "The crystal lies 135 meV per atom above another structure of this formula, one from the Materials Project in space group Cc."]}, "run_times": {"this_property": ["r²SCAN single point with electric field gradients, 2 runs (12 atoms, 800 eV cutoff): 33 s (540 k-points) and 48 s (1,200 k-points) on 16 vCPUs (AMD EPYC).", "r²SCAN single point (12 atoms, 540 k-points): 13 s on 16 vCPUs (AMD EPYC).", "Together these used 25 vCPU-minutes."]}}